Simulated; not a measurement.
{"formula": "BiInTe2", "space_group": "R3m", "property": "point defect", "of": {"defect": "Bi vacancy"}, "method": {"name": "HSE06 supercell at one k-point, with the atoms held where r²SCAN+rVV10 left them after a search in PBEsol, and corrected for its size", "program": "VASP 6.6.1, with our DFT code for the band gap and the permittivities, and pydefect 0.10.1 for the correction", "known_error": "This sort of defect wasn't checked systematically, but donors' levels deeper than 0.1 eV were 0.3 eV from measured ones on average, and anion vacancies' 0.5 eV; those tests had no host whose gap r²SCAN closes."}, "notes": ["At a charge of −1 or above, the vacancy's holes can bond the anions around it in many ways. So further starting structures brought those anions together, or moved one towards the empty site. The most promising new structures, if any, were also relaxed in r²SCAN+rVV10, and count where it finds them clearly lower. A still lower one isn't ruled out.", "A shallow level's depth isn't the hybrid's own, since the model takes its mass and permittivity from the study in r²SCAN."], "caution": "Some of these results are doubtful; see the notes after them.", "structure": {"cell": {"a": 4.412, "c": 24.324}, "sites": [["Bi", "3a", 0, 0, 0], ["In", "3a", 0, 0, 0.1724], ["Te", "3a", 0, 0, 0.4075], ["Te", "3a", 0, 0, 0.5879]], "relaxed_in": "r²SCAN+rVV10", "starting_structure": "a calculated one from the Alexandria database"}, "values": {"host_band_gap_eV": 0.15, "stable_charges": [0, -1, -2, -3], "further_charges_may_be_stable": true, "transition_levels": [{"charges": "0/-1", "above_valence_band_eV": 0.0, "below_conduction_band_eV": 0.15, "kind": "shallow acceptor"}, {"charges": "-1/-2", "above_valence_band_eV": 0.0, "below_conduction_band_eV": 0.15, "kind": "shallow acceptor"}, {"charges": "-2/-3", "above_valence_band_eV": 0.0, "below_conduction_band_eV": 0.15, "kind": "shallow acceptor"}]}, "ground_state": {"method": "r²SCAN+rVV10", "program": "our DFT code", "energy_above_hull_meV_per_atom": 90, "magnetic_order": "none"}, "notes_on_the_results": {"notes": ["The perfect crystal gains by a distortion that a defect or a carrier set off in another calculation, so it is probably unstable at 0 K, and these numbers are for the undistorted form.", "Charges from +1 to −3 were calculated, in a supercell of 48 atoms whose images lie 12.3 Å apart. There, at one mean-value k-point, away from Γ, VASP relaxed 24 defect structures with PBEsol, and then, with r²SCAN+rVV10, the best at each charge that the defect held. A relaxation stops, often at its first step in the second functional, once it is predicted to gain under 4 meV more in the first or 8 meV in the second, and that gain is counted. One that runs out of steps may have up to 50 meV left. The size correction (after Kumagai and Oba) uses a static permittivity of 74 to 154 by axis, from our DFT code's perturbation theory with r²SCAN. That functional gives this crystal next to no gap, so the permittivity is a rough one, from a coarse k-mesh that avoids the points of high symmetry.", "VASP then ran HSE06 on two of the defect's structures and on the perfect cell, with the atoms held. Those are the states that were stable in r²SCAN or might become so, and the hybrid hasn't tested any other charge. The valence-band top is the perfect cell's highest level, moved by r²SCAN's step from its k-point to the true top, and the gap of 0.1 eV is HSE06's by our DFT code. Spin–orbit coupling is left out, and may narrow that gap by up to about 1 eV.", "As the Fermi level rises through the gap, the defect's charge goes from 0 to −1, then −2, then −3. (0/−1) is shallow: no deeper state of its hole was found, and a hydrogen-like model with a calculated band mass of 0.11 free-electron masses binds it by under 0.01 eV. (−1/−2) is shallow: no deeper state of its hole was found, and a hydrogen-like model with a calculated band mass of 0.11 free-electron masses binds it by under 0.01 eV. (−2/−3) is shallow: no deeper state of its hole was found, and a hydrogen-like model with a calculated band mass of 0.11 free-electron masses binds it by under 0.01 eV. No positive state was found to be stable in the gap.", "Counting from the valence-band top, the study from r²SCAN+rVV10's energies, in the same gap, has (0/−1) shallow, under 0.01 eV from the valence-band top by a hydrogen-like model; (−1/−2) shallow, under 0.01 eV from the valence-band top by a hydrogen-like model; (−2/−3) shallow, under 0.01 eV from the valence-band top by a hydrogen-like model.", "At a charge of −3, its 6 nearest Te (at first 3.12 to 3.19 Å away) move by up to 0.5 Å outwards and 0.1 Å inwards.", "In HSE06 some of the charge is in a band at a charge of −2, so that state is left out.", "These further numbers aren't settled. A state at a charge of −2 isn't counted, since some of the charge is in a band. If it is counted, then by HSE06's own states, at −2 and −3, (−2/−3) lies 0.23 eV inside the valence band. The energy of so spread a hole depends on the cell. At its one k-point, the perfect crystal's highest filled level lies 0.43 eV below the valence-band top, and the hole gains up to 0.08 eV by exchange with itself.", "With so narrow a gap in r²SCAN the bands are far from parabolic, so the band mass is rough, and so is a shallow level's depth.", "The study in r²SCAN has these doubts, which the hybrid hasn't tested. With the Fermi level at the valence-band top, In on Bi's site and a distant vacancy of In together cost 0.5 eV less, so there this vacancy may turn into such a pair.", "In r²SCAN+rVV10 the crystal's bands meet or nearly do, so its step to the valence-band top is rough.", "The remaining notes are on the crystal's structure and ground state.", "Another structure of this formula, one built by analogy with a form of TlBiTe₂, in space group R-3m, lies 45 meV per atom below the crystal.", "The ground state's bands, in r²SCAN+rVV10, touch or overlap only slightly, and that functional can close a real gap."]}, "run_times": {"this_property": ["Our DFT code, r²SCAN single point, 2 runs (4 atoms): 5 s (75 k-points) and 28 s (1,728 k-points) on 4 vCPUs (AMD EPYC).", "Our DFT code, r²SCAN single point with band energies, 3 runs (4 atoms): from 10 s (392 k-points, bands at 11 k-points) to 20 s (392 k-points, bands at 181 k-points) on 4 vCPUs, summing to 42 s.", "Our DFT code, r²SCAN single point with band energies (4 atoms, 392 k-points, bands at 612 k-points): 17 s on 16 vCPUs (AMD EPYC).", "Our DFT code, HSE06 single point with band energies, 3 runs (4 atoms, 108 k-points): from 23 s (bands at 3 k-points) to 55 s (bands at 6 k-points) on 16 vCPUs (Intel Xeon), summing to 1.9 min.", "Our DFT code, r²SCAN DFPT permittivity and Born charges with their ground state (4 atoms, 64 k-points): 2.5 min on 4 vCPUs (Intel Xeon).", "Our DFT code, r²SCAN DFPT Γ-point phonons with their ground state (4 atoms, 64 k-points): 5.5 min on 4 vCPUs (Intel Xeon).", "pydefect, finite-size charge corrections, 27 runs: 2 to 5 s each on 4 vCPUs, summing to 68 s.", "Its runs, timed or not, include those on the perfect crystal, and the semilocal search for the defect's structures."]}}